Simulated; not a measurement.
{"formula": "Cu4O3", "space_group": "I4_1/amd", "property": "relaxed structure and ground state", "method": {"name": "r²SCAN+D4", "program": "dft", "in_general": "The crystal is relaxed with density functional theory in a plane-wave PAW code, using r²SCAN+D4, with spin. That is r²SCAN, a meta-GGA functional, with the D4 correction for dispersion forces. DFT starts from a learned potential's guess (PET-MAD or PET-OMat) where that lies near the starting structure, and from the starting structure too where the guess goes far. A few collinear magnetic orders are tried wherever a moment survives, and the relaxation keeps the starting symmetry unless such an order lowers it. All this is at 0 K, for perfectly ordered crystals, without zero-point energy, spin–orbit coupling or a Hubbard U. D4 adds an attraction between pairs of atoms, whose strength goes by their elements, their numbers of neighbours and their estimated charges, and a term for triples. For many elements the pairs' strength can change abruptly with the number of neighbours, which put steps of up to 40 meV per atom in the energies of their measured crystals as we scaled the cells. Such steps turned up with Be, Na, Mg, K, Ca, Cr, Mn, Fe, Co, Ni, Rb, Sr, Tc, Ru, Pd, In, Sn, Cs, Ba, Eu, Re, Os, Tl and Pb, though seldom with some of them. Smaller ones, of up to about 7 meV per atom, also turned up with some of the other elements, most often Mo and W.", "caveats": ["r²SCAN binds monovalent Cu in oxides too weakly against divalent Cu and the metal, by about 0.1 eV for each Cu atom in our test against measurement. So it makes Cu₂O unstable against CuO and Cu, though the real one is stable."]}, "notes": ["r²SCAN binds monovalent Cu in oxides too weakly against divalent Cu and the metal, by about 0.1 eV for each Cu atom in our test against measurement. So it makes Cu₂O unstable against CuO and Cu, though the real one is stable."], "structure": {"origin_choice": 2, "cell": {"a": 5.772, "c": 9.839}, "sites": [["Cu", "8c", 0, 0, 0], ["Cu", "8d", 0, 0, 0.5], ["O", "4a", 0, 0.75, 0.125], ["O", "8e", 0, 0.25, 0.1364]], "relaxed_in": "r²SCAN+D4", "starting_structure": "a measured one from the Crystallography Open Database", "before_relaxation": {"space_group": "I4_1/amd", "origin_choice": 2, "cell": {"a": 5.837, "c": 9.932}, "sites": [["Cu", "8c", 0, 0, 0], ["Cu", "8d", 0, 0, 0.5], ["O", "4a", 0, 0.75, 0.125], ["O", "8e", 0, 0.25, 0.1327]]}}, "values": {"volume_Å3_per_atom": 11.71, "density_g_per_cm3": 6.12, "formation_energy_eV_per_atom": -0.649, "band_gap_eV": 0.61, "least_direct_gap_eV": 0.72, "magnetic_order": "antiferromagnetic", "net_spin_moment_μB_per_formula_unit": 0.0, "largest_atomic_spin_moment_μB": 0.57}, "measured": ["Measured at an unlisted temperature: a = 5.837 Å and c = 9.932 Å (O’Keeffe and Bovin, American Mineralogist 63, 180, 1978; COD 9000603). The relaxed volume is 3.1% smaller. In the measured cell, the relaxed fractional coordinates put every atom within 0.04 Å of its measured place."], "notes_on_the_results": {"notes": ["Relaxed Cu₄O₃: space group I4_1/amd, 14 atoms in the primitive cell, 11.71 Å³ per atom, 6.12 g/cm³", "Neighbours: Cu1 has 4 O (2 at 1.90 and 2 at 1.97 Å) and 4 Cu at 2.89 Å [CuO₄ square, angles 83 to 97°]. Cu2 has 2 O at 1.83 Å (180° apart) and 4 Cu at 2.89 Å. O1 has 4 Cu at 1.90 Å. O2 has 4 Cu (2 at 1.83 and 2 at 1.97 Å).", "Formation energy: −0.649 eV per atom, from fcc Cu (space group Fm-3m) and O₂ molecules.", "Magnetism: antiferromagnetic, with no net moment. Spins are opposed in half of the Cu1–Cu1 pairs at 2.89 Å and in 3/4 at 3.20 Å. The moments within atomic spheres, whose radii are about 0.4 of each atom's shortest bond and so grow with it, are Cu1 ±0.57; O2 ±0.15 and 0.00 μB.", "This is the lowest state found from nine collinear starts. On the structure relaxed from parallel spins, rougher runs with fewer k-points give the states these energies in meV per magnetic atom, by the share of Cu1–Cu1 pairs that are opposed: this order (half at 2.89 Å, 3/4 at 3.20 Å and half at 5.71 Å), −28; half at 2.89 Å, 1/4 at 3.20 Å and half at 5.71 Å, −22; all at 2.89 Å, half at 3.20 Å and all at 5.71 Å, −18.9; all at 2.89 Å, half at 3.20 Å and none at 5.71 Å, −15.6; parallel, 0. With each relaxed and with the full k-points, this state lies 31 meV per magnetic atom below parallel spins. The list leaves out further states, from −15.3 up. In the list, the state at 0 is a metal. The atoms that count as magnetic here are half of the Cu.", "This order strains the crystal by up to 0.4% and shifts atoms by up to 0.02 Å, which is averaged out in the structure above.", "Band gap (r²SCAN+D4): 0.61 eV, indirect. The least direct gap is 0.72 eV. That is in the zone of the magnetic cell, which is twice as large as the crystal's primitive cell and folds its bands."]}, "run_times": {"this_calculation": ["r²SCAN+D4 single point, 5 runs (14 atoms): from 7 s (200 k-points, light settings) to 13 s (200 k-points, spin-polarised, light settings) on 4 vCPUs (AMD EPYC), summing to 51 s.", "r²SCAN+D4 single point, 9 runs (spin-polarised): from 12 s (14 atoms, 200 k-points, light settings) to 30 s (28 atoms, 128 k-points) on 16 vCPUs, summing to 3.5 min.", "r²SCAN+D4 relaxation, 2 runs (spin-polarised): 11 s (14 atoms, 245 k-points, 5 steps) and 33 s (28 atoms, 60 k-points, 4 steps) on 16 vCPUs.", "r²SCAN+D4 single point with band energies, 3 runs (28 atoms, 128 k-points, spin-polarised): from 29 s (bands at 7 k-points) to 74 s (bands at 102 k-points) on 16 vCPUs, summing to 2.3 min.", "Together these used 1.8 vCPU-hours."]}}